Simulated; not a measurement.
{"formula": "C5H11KO8S", "space_group": "P2_1", "property": "relaxed structure and formation energy", "method": {"name": "r²SCAN+rVV10", "program": "dft", "known_error": "On molecular and organic crystals with hydrogen in our tests, none with a Hubbard U, it put 14 formation energies 0.1 eV per atom below their measured enthalpies, and made volumes 5% too small, on average. Its competing phases and elements may have used one too. Put on one zero, their energies agreed within 0.13 meV per atom in nine of ten, but about one magnetic run in fifty ended in another state."}, "notes": ["The hull is built from a list of measured and predicted phases of these elements, in the same method. Most of those were relaxed by a learned potential and then loosely by DFT, which in a few left the potential's cell as it was.", "The formation energy leaves out zero-point energy, which matters with so much hydrogen.", "An organic compound can lie far above the hull and still keep, since its bonds change only over high barriers.", "The groups are judged by their atoms' distances, and leave out bonds to metals.", "A label such as H1 counts that element's sites, in the structure's order.", "The formation energy is relative to bcc K, H₂ molecules, graphite, O₂ molecules and orthorhombic S₈.", "Our list of phases has no other structure of this formula, so none was compared.", "The gap in r²SCAN+rVV10 is typically 20 to 30% too narrow, by our tests."], "structure": {"cell": {"a": 5.302, "b": 8.932, "c": 9.626, "beta": 103.32}, "sites": [["K", "2a", -0.0019, 0.0003, 0.4351], ["H", "2a", 0.0635, 0.2718, 0.076], ["H", "2a", 0.0378, 0.5468, 0.9057], ["H", "2a", 0.107, 0.2365, 0.7534], ["H", "2a", 0.1267, 0.9679, 0.8098], ["H", "2a", 0.1631, 0.2723, 0.3131], ["H", "2a", 0.2111, 0.6175, 0.1597], ["H", "2a", 0.4133, 0.0225, 0.1283], ["H", "2a", 0.4477, 0.9327, 0.6758], ["H", "2a", 0.4255, 0.4021, 0.1401], ["H", "2a", 0.4558, 0.6852, 0.6397], ["H", "2a", 0.5116, 0.7899, 0.063], ["C", "2a", 0.1387, 0.7588, 0.9168], ["C", "2a", 0.173, 0.8515, 0.7889], ["C", "2a", 0.2194, 0.7385, 0.1799], ["C", "2a", 0.308, 0.817, 0.0581], ["C", "2a", 0.4451, 0.8562, 0.7641], ["O", "2a", 0.0007, 0.7991, 0.6618], ["O", "2a", 0.0193, 0.2992, 0.8117], ["O", "2a", 0.1903, 0.6052, 0.8985], ["O", "2a", 0.2698, 0.9742, 0.0622], ["O", "2a", 0.305, 0.6893, 0.451], ["O", "2a", 0.3166, 0.1796, 0.6529], ["O", "2a", 0.4522, 0.2145, 0.264], ["O", "2a", 0.4829, 0.9198, 0.378], ["S", "2a", 0.4429, 0.7594, 0.3524]], "relaxed_in": "r²SCAN+rVV10", "before_relaxation": {"source": "a measured one from the Crystallography Open Database", "space_group": "P2_1", "cell": {"a": 5.362, "b": 9.015, "c": 9.786, "beta": 102.81}, "sites": [["K", "2a", 0.0026, 0, 0.4494], ["H", "2a", 0.0341, 0.2607, 0.0659], ["H", "2a", 0.087, 0.5539, 0.91], ["H", "2a", 0.095, 0.2549, 0.757], ["H", "2a", 0.1205, 0.9475, 0.8142], ["H", "2a", 0.122, 0.2649, 0.301], ["H", "2a", 0.1956, 0.6371, 0.1679], ["H", "2a", 0.388, 0.0079, 0.111], ["H", "2a", 0.4418, 0.923, 0.6967], ["H", "2a", 0.4431, 0.3978, 0.1436], ["H", "2a", 0.46, 0.6929, 0.659], ["H", "2a", 0.4902, 0.7967, 0.0714], ["C", "2a", 0.1458, 0.7559, 0.9282], ["C", "2a", 0.1759, 0.846, 0.8007], ["C", "2a", 0.221, 0.7432, 0.1882], ["C", "2a", 0.3088, 0.8177, 0.0658], ["C", "2a", 0.4444, 0.8556, 0.7742], ["O", "2a", 0.0106, 0.7897, 0.6755], ["O", "2a", 0.0148, 0.3064, 0.8029], ["O", "2a", 0.2107, 0.6036, 0.916], ["O", "2a", 0.2672, 0.9734, 0.0658], ["O", "2a", 0.3057, 0.698, 0.4542], ["O", "2a", 0.3256, 0.183, 0.6522], ["O", "2a", 0.451, 0.217, 0.257], ["O", "2a", 0.4867, 0.9224, 0.3797], ["S", "2a", 0.4413, 0.7645, 0.3556]]}}, "values": {"formation_energy_eV_per_atom": -0.823, "energy_above_hull_meV_per_atom": 177, "cohesive_energy_eV_per_atom": 4.32, "band_gap_eV": 5.9, "gap_is_direct": true, "least_direct_gap_eV": 5.9, "density_g_per_cm3": 2.02, "volume_Å3_per_atom": 8.53, "magnetic_order": "none", "covalent_groups_of_non_metals_per_formula_unit": {"C5H11O8S": 1}, "dimensions_of_bonding": 3, "is_polar": true, "nearest_neighbours_Å": {"H–O": 0.97, "H–C": 1.09, "O–S": 1.46, "K–O": 2.73}, "neighbours": {"K": "10 O at 2.73 to 3.33 Å [1 more O at 3.54 Å]", "H1, H4, H6, H8, H9 and H11": "1 C at 1.09 to 1.10 Å", "H2, H5 and H10": "1 O at 0.98 Å, facing 1 O at 1.78 to 1.85 Å (O–H···O 163 to 177°)", "H3": "1 O at 0.98 Å, facing 1 O at 1.71 Å (O–H···O 161°)", "H7": "1 O at 0.97 Å, facing 1 O at 2.14 Å (O–H···O 135°)", "C1, C2 and C4": "1 H at 1.10 Å, 1 O at 1.42 to 1.43 Å and 2 C at 1.52 to 1.54 Å", "C3": "1 H at 1.10 Å, 1 O at 1.40 Å, 1 C at 1.53 Å (O–C–C 108°) and 1 S at 1.81 Å", "C5": "2 H at 1.09 Å (108° apart), 1 O at 1.43 Å and 1 C at 1.52 Å (O–C–C 115°)", "O1": "1 H at 0.98 Å, 1 C at 1.43 Å and 2 K at 2.82 and 2.83 Å", "O2 and O3": "1 H at 0.98 Å, 1 C at 1.40 to 1.42 Å and 1 K at 2.96 to 3.27 Å", "O4 and O7": "1 H at 0.97 to 0.98 Å and 1 C at 1.42 to 1.43 Å", "O5": "1 S at 1.47 Å and 2 K at 2.73 and 3.21 Å", "O6": "1 S at 1.47 Å and 1 K at 2.86 Å", "O8": "1 S at 1.46 Å and 2 K at 2.75 and 2.84 Å", "S": "3 O (1 at 1.46 and 2 at 1.47 Å) and 1 C at 1.81 Å"}, "shortest_distances_of_other_pairs_Å": {"K–S": 3.42, "K–C": 3.57}, "lowest_mixture_of_other_formulas": [{"formula": "H2O", "space_group": "R-3", "share_of_atoms": 0.635, "formation_energy_eV_per_atom": -1.067, "structure_is_from": "the Materials Project"}, {"formula": "C", "share_of_atoms": 0.183}, {"formula": "K2SO4", "space_group": "Pnma", "share_of_atoms": 0.135, "formation_energy_eV_per_atom": -2.098, "structure_is_from": "the Materials Project"}, {"formula": "CO2", "space_group": "Pa-3", "share_of_atoms": 0.029, "formation_energy_eV_per_atom": -1.384, "structure_is_from": "the Materials Project"}, {"formula": "S", "share_of_atoms": 0.019}], "energy_above_that_mixture_meV_per_atom": 177}, "measured": ["Measured at 140 K: a = 5.362 Å, b = 9.015 Å, c = 9.786 Å and β = 102.81° (Haines and Hughes, Acta Crystallographica E, 2014; COD 2240109). The relaxed volume is 3.8% smaller. In the measured cell, the relaxed fractional coordinates put every atom but H within 0.19 Å of its measured place, and every H within 0.27 Å. A measured place of H is often rough, above all where it was found with X-rays, which hardly see H and put it too near the atom that it is bonded to.", "Measured: volume 8.87 Å³/atom (140 K, diffraction)."], "notes_on_the_results": {"notes": ["DFT reaches this structure both by itself and after a learned potential has taken the relaxation's first steps. No distortion of lower symmetry was looked for, except any that an order of spins or orbitals brings, so the crystal may be unstable against one.", "The relaxed crystal is itself among the listed phases, and the Materials Project or the COD lists a sample in its space group.", "No moments survive from a start with parallel spins.", "The band gap is direct, at Γ. The valence bands are as high at a point near k = (0.04, 0.04, −0.17), to within 0.01 eV. Here k is in the reciprocal axes of the conventional cell."]}, "run_times": {"relaxation_and_ground_state": ["The learned potential PET-MAD, first guess at the structure, which DFT may not use (52 atoms): 24 s on 4 vCPUs (Intel Xeon).", "r²SCAN+rVV10 single point, 3 runs (52 atoms): from 24 s (24 k-points, spin-polarised) to 27 s (90 k-points) on 16 vCPUs (AMD EPYC), summing to 78 s.", "r²SCAN+rVV10 relaxation, 2 runs (52 atoms): 24 s (16 k-points, 9 steps) and 35 s (24 k-points, 11 steps) on 16 vCPUs (AMD EPYC).", "r²SCAN+rVV10 single point with band energies, 3 runs (52 atoms, 24 k-points): from 13 s (bands at 6 k-points) to 30 s (bands at 66 k-points) on 16 vCPUs (AMD EPYC), summing to 56 s.", "Together these used 53 vCPU-minutes."]}}